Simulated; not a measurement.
{"formula": "MgHfO3", "space_group": "R-3", "property": "infrared spectrum", "method": {"name": "r²SCAN, from the harmonic vibrations at Γ and the Born charges", "program": "dft", "known_error": "In our tests of r²SCAN on 200 measured infrared and Raman lines of 41 crystals, half of the frequencies were within 1.6% and nine in ten within 7%, soft ones worst, but no intensity was compared with a measurement."}, "notes": ["By symmetry, the optical modes are 5Ag + 5Eg, seen in Raman spectra alone; and 4Au + 4Eu, seen in infrared spectra alone.", "Only a few kinds of bond are examined in naming a mode's motion, so it may also stretch others.", "The lines are at their harmonic, transverse frequencies. Stability away from Γ wasn't calculated. Intensities are areas, averaged over directions and for a mole of the formula as it's written. A relative one has the largest as 100, and is null where symmetry forbids the line. Brackets give the direction of the field that is absorbed. Only the main shares of the kinetic energy are given.", "The values leave out spin–orbit coupling.", "The remaining notes are on the crystal's structure and ground state.", "The gap in r²SCAN is typically 20 to 30% too narrow, by our tests."], "caution": "The crystal's structure or ground state is in some doubt; see the notes after the results.", "values": {"infrared_active_lines": 8, "strongest_line_cm-1": 317, "its_intensity_km_per_mol": 1543, "total_intensity_km_per_mol": 4163, "highest_polar_longitudinal_frequency_cm-1": 718, "lines": [{"frequency_cm-1": 131, "symmetry": "Ag", "relative_intensity": null, "raman_active": true, "kinetic_energy": "Hf 97%"}, {"frequency_cm-1": 205, "symmetry": "Eg", "relative_intensity": null, "raman_active": true, "kinetic_energy": "Hf 94%"}, {"frequency_cm-1": 231, "symmetry": "Eu (⊥ c)", "relative_intensity": 11, "raman_active": false, "kinetic_energy": "Mg 47%, O 30%, Hf 23%"}, {"frequency_cm-1": 266, "symmetry": "Eg", "relative_intensity": null, "raman_active": true, "kinetic_energy": "O 90%", "motion": "stretches Mg–O"}, {"frequency_cm-1": 286, "symmetry": "Au (∥ c)", "relative_intensity": 38, "raman_active": false, "kinetic_energy": "O 82%", "motion": "stretches Mg–O"}, {"frequency_cm-1": 294, "symmetry": "Ag", "relative_intensity": null, "raman_active": true, "kinetic_energy": "Mg 97%", "motion": "stretches Mg–O"}, {"frequency_cm-1": 317, "symmetry": "Eu (⊥ c)", "relative_intensity": 100, "raman_active": false, "kinetic_energy": "O 58%, Mg 41%", "motion": "stretches Mg–O"}, {"frequency_cm-1": 334, "symmetry": "Eg", "relative_intensity": null, "raman_active": true, "kinetic_energy": "Mg 84%", "motion": "stretches Mg–O"}, {"frequency_cm-1": 346, "symmetry": "Au (∥ c)", "relative_intensity": 6, "raman_active": false, "kinetic_energy": "Mg 79%", "motion": "stretches Mg–O"}, {"frequency_cm-1": 376, "symmetry": "Ag", "relative_intensity": null, "raman_active": true, "kinetic_energy": "O 100%"}, {"frequency_cm-1": 431, "symmetry": "Eu (⊥ c)", "relative_intensity": 49, "raman_active": false, "kinetic_energy": "O 96%", "motion": "stretches Hf–O and Mg–O"}, {"frequency_cm-1": 448, "symmetry": "Eg", "relative_intensity": null, "raman_active": true, "kinetic_energy": "O 96%", "motion": "stretches Hf–O"}, {"frequency_cm-1": 451, "symmetry": "Au (∥ c)", "relative_intensity": 27, "raman_active": false, "kinetic_energy": "O 93%", "motion": "stretches Hf–O and Mg–O"}, {"frequency_cm-1": 494, "symmetry": "Ag", "relative_intensity": null, "raman_active": true, "kinetic_energy": "O 99%", "motion": "stretches Hf–O"}, {"frequency_cm-1": 523, "symmetry": "Eu (⊥ c)", "relative_intensity": 38, "raman_active": false, "kinetic_energy": "O 97%", "motion": "stretches Hf–O"}, {"frequency_cm-1": 603, "symmetry": "Eg", "relative_intensity": null, "raman_active": true, "kinetic_energy": "O 97%", "motion": "stretches Hf–O"}, {"frequency_cm-1": 667, "symmetry": "Au (∥ c)", "relative_intensity": 1, "raman_active": false, "kinetic_energy": "O 99%", "motion": "stretches Hf–O"}, {"frequency_cm-1": 675, "symmetry": "Ag", "relative_intensity": null, "raman_active": true, "kinetic_energy": "O 100%", "motion": "stretches Hf–O and Mg–O"}]}, "structure": {"cell": {"a": 5.303, "c": 14.121}, "sites": [["Mg", "6c", 0, 0, 0.145], ["Hf", "6c", 0, 0, 0.3564], ["O", "18f", 0.0057, 0.3028, 0.2513]], "relaxed_in": "r²SCAN", "starting_structure": "a calculated one from the Alexandria database"}, "ground_state": {"method": "r²SCAN", "program": "dft", "energy_above_hull_meV_per_atom": 56, "magnetic_order": "none"}, "notes_on_the_results": {"notes": ["The Born charges, as means over directions and each element's atoms, are 2.29 for Mg, 4.62 for Hf and −2.30 for O. A line's dipole needn't follow from the mean Born charges, since their principal values run from 3.55 to 5.16 for Hf and from −3.12 to −1.44 for O.", "The remaining notes are on the crystal's structure and ground state.", "Another structure of this formula, one from Alexandria in space group R3c, lies 24 meV per atom below the crystal."]}, "run_times": {"this_property": ["r²SCAN DFPT Γ-point phonons, permittivity and Born charges with their ground state (10 atoms, 98 k-points, further k-points of its own for the field's response): 20 s on 16 vCPUs (AMD EPYC)."]}}